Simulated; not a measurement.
{"formula": "Cs3PmU2S6", "space_group": "C2/m", "property": "magnetic ground state among collinear orders", "method": {"name": "r²SCAN+rVV10", "program": "our DFT code", "known_error": "On compounds of Ce, Yb and the actinides in our tests, it told rightly whether a magnet has a net moment or is an antiferromagnet in 29 of 41, and gave moments to 30 of 43 that have no magnetic order. Its competing phases and elements may have used any of our builds. Put on one zero, their energies agreed within 0.13 meV per atom in nine of ten, but about one magnetic run in fifty ended in another state."}, "notes": ["The moments are spins alone, and a site's is that within a sphere whose radius is about 0.4 of its atom's shortest bond.", "The values with spin–orbit coupling rest on a further run, with no atom moved and the spins started along c. All the others leave it out. That run, and the one without it on the same k-points, are VASP's in r²SCAN, since our DFT code can't add it with our PAW files that hold 4f electrons in the core. VASP's hold them there too. A small change in an actinide's spin doesn't show that the coupling matters little.", "The polarisation is averaged over about 0.1 eV.", "Pm is calculated as trivalent, with its 4f electrons held in the core, so their moment and levels are left out. Its PAW file is pslibrary's, regenerated with an added f projector that was set by agreement with VASP.", "A partly filled 5f shell has several states in r²SCAN, and a calculation can end in one that is up to 0.1 eV per atom above the lowest, with another gap and another ranking of the magnetic orders.", "The moments on uranium are the spins alone, without the orbital moment, which opposes the spin and is usually as large or larger. The real moments on uranium, and their order, may be quite different, or they may vanish.", "The ground state's values with spin–orbit coupling are our DFT code's without it, plus the changes that VASP finds in r²SCAN, since our DFT code can't add it with our PAW files that hold 4f electrons in the core.", "r²SCAN+rVV10 can give a metal moments that are too large, or that the real one lacks, and can choose the wrong order."], "caution": "Some of these results are doubtful; see the notes after them.", "values": {"magnetic_order_without_4f_moments": "ferromagnetic", "kind_of_order_is_decided_in_this_method": false, "net_moment_without_4f_moments_μB_per_formula_unit": 6.0, "magnetisation_without_4f_moments_T": 0.19, "site_moments_without_4f_moments_μB": {"Pm": 0.05, "U": 2.55}, "spin_polarisation_at_fermi_level_percent_without_4f_moments": 96, "whole_band_gap_of_the_insulating_spin_eV": 2.85, "with_spin_orbit": {"sizes_of_spin_moments_without_4f_moments_μB": {"U": 2.37}, "net_spin_moment_without_4f_moments_μB_per_formula_unit": 5.73}, "without_it_on_the_same_k_points": {"sizes_of_spin_moments_without_4f_moments_μB": {"U": 2.5}, "net_spin_moment_without_4f_moments_μB_per_formula_unit": 6.0}, "list_of_orders": [{"order": "parallel spins", "energy_meV_per_magnetic_atom": 0}, {"order": "spins opposed in none of the U–U pairs at 4.17 Å, none at 4.18 Å and all at 8.39 Å", "energy_meV_per_magnetic_atom": 0.9}, {"order": "spins opposed in half of the U–U pairs at 4.17 Å, none at 4.18 Å and half at 8.39 Å", "energy_meV_per_magnetic_atom": 9.1}, {"order": "spins opposed in half of the U–U pairs at 4.17 Å, none at 4.18 Å and all at 8.39 Å", "energy_meV_per_magnetic_atom": 12.8}, {"order": "spins opposed in all of the U–U pairs at 4.17 Å, none at 4.18 Å and all at 8.39 Å", "energy_meV_per_magnetic_atom": 40}]}, "structure": {"cell": {"a": 7.222, "b": 12.526, "c": 8.395, "beta": 106.73}, "sites": [["Cs", "2a", 0, 0, 0], ["Cs", "4g", 0, 0.3347, 0], ["Pm", "2d", 0, 0.5, 0.5], ["U", "4h", 0, 0.167, 0.5], ["S", "4i", 0.2266, 0, 0.686], ["S", "8j", 0.2298, 0.3326, 0.687]], "relaxed_in": "r²SCAN+rVV10", "starting_structure": "a calculated one from the Alexandria database"}, "ground_state": {"method": "r²SCAN+rVV10", "program": "our DFT code", "energy_above_hull_meV_per_atom": 0}, "notes_on_the_results": {"notes": ["By their coarse meshes of k-points, the list's energies can be several meV off.", "The magnetic order is undecided, since the lowest states are too close to rank with confidence. One of them has opposed spins and no net moment, and the values are for another.", "This is the lowest state found from 12 collinear starts. The list's distances and energies, per U, are from rougher runs with fewer k-points, on the structure relaxed from parallel spins. With the full k-points, and relaxed only where that promised a gain, the best other state lies 1.3 meV per U higher. The list leaves out further states, from +21 up.", "It is a half-metal, with its gap in the minority spin. r²SCAN puts the filled 5f levels of uranium too high and the empty ones too low, which can close a gap, and then makes its magnetic order and spin polarisation unreliable.", "The ground state's bands, in r²SCAN+rVV10, touch or overlap only slightly, and that functional can close a real gap.", "Spin–orbit coupling takes the ground state's density of states at the Fermi level from 0.18 to 0.00 per eV per atom."]}}